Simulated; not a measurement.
{"formula": "FeRh4Zn2Ge", "space_group": "P4/mmm", "property": "relaxed structure and formation energy", "method": {"name": "r²SCAN", "program": "dft", "known_error": "On magnetic metals in our tests, it missed measured formation enthalpies by 0.08 eV per atom and volumes by 2% on average. Its competing phases and elements may have used one too. Put on one zero, their energies agreed within 0.13 meV per atom in nine of ten, but about one magnetic run in fifty ended in another state."}, "notes": ["A learned potential took the relaxation's first steps, and DFT finished it. No distortion of lower symmetry was looked for, except any that an order of spins or orbitals brings, so the crystal may be unstable against one.", "The hull is built from a list of measured and predicted phases of these elements, in the same method. Most of those were relaxed by a learned potential and then loosely by DFT, which in a few left the potential's cell as it was.", "In our tests the cohesive energies of 22 transition metals missed by 0.4 eV per atom on average, and a compound carries its elements' errors in proportion.", "The states at the Fermi level are averaged over about 0.1 eV.", "A label such as Zn1 counts that element's sites, in the structure's order.", "Our list of phases has no other structure of this formula, so none was compared.", "r²SCAN puts the magnetic metals Cr, Fe and Co too low in energy beside many of their compounds, so one that has been made can seem unstable, most of all where that element is among its competing phases. In our tests, the formation energies of CoSb, Co₂P, Zr₂Co, HfCo₂, FeGe, FeSi and Cr₃Si lay about 0.1 to 0.2 eV per atom above measured ones, but those of Pt's alloys with Cr or Fe (CrPt₃, FePt, FePt₃ and Fe₃Pt) lay about as far below.", "r²SCAN can give a metal moments that are too large, or that the real one lacks, and can choose the wrong order."], "structure": {"cell": {"a": 4.222, "c": 5.976}, "sites": [["Fe", "1a", 0, 0, 0], ["Rh", "4i", 0, 0.5, 0.2545], ["Zn", "1b", 0, 0, 0.5], ["Zn", "1c", 0.5, 0.5, 0], ["Ge", "1d", 0.5, 0.5, 0.5]], "relaxed_in": "r²SCAN", "before_relaxation": {"source": "a calculated one from the Open Quantum Materials Database", "space_group": "P4/mmm", "cell": {"a": 4.267, "c": 6.031}, "sites": [["Fe", "1a", 0, 0, 0], ["Rh", "4i", 0, 0.5, 0.2543], ["Zn", "1b", 0, 0, 0.5], ["Zn", "1c", 0.5, 0.5, 0], ["Ge", "1d", 0.5, 0.5, 0.5]]}}, "values": {"formation_energy_eV_per_atom": -0.494, "energy_above_hull_meV_per_atom": 2, "cohesive_energy_eV_per_atom": 4.65, "band_gap_eV": 0.0, "states_at_fermi_level_per_eV_per_atom": 0.17, "unenhanced_sommerfeld_coefficient_mJ_per_K2_per_mol_of_atoms": 0.41, "density_g_per_cm3": 10.46, "volume_Å3_per_atom": 13.32, "magnetic_order": "ferromagnetic", "kind_of_order_is_decided_in_this_method": true, "net_moment_μB_per_formula_unit": 4.57, "dimensions_of_bonding": 3, "is_polar": false, "nearest_neighbours_Å": {"Rh–Ge": 2.57, "Rh–Zn": 2.57, "Fe–Rh": 2.6}, "neighbours": {"Fe": "8 Rh at 2.60 Å and 6 Zn at 2.99 Å", "Rh": "4 Zn (2 at 2.57 and 2 at 2.60 Å), 2 Ge at 2.57 Å, 2 Fe at 2.60 Å and 6 Rh (1 at 2.93, 4 at 2.99 and 1 at 3.04 Å)", "Zn1": "8 Rh at 2.57 Å, 4 Ge at 2.99 Å and 2 Fe at 2.99 Å", "Zn2": "8 Rh at 2.60 Å, 4 Fe at 2.99 Å and 2 Ge at 2.99 Å", "Ge": "8 Rh at 2.57 Å and 6 Zn at 2.99 Å"}, "lowest_mixture_of_other_formulas": [{"formula": "Rh3Zn2Ge", "space_group": "P-3m1", "share_of_atoms": 0.653, "formation_energy_eV_per_atom": -0.575, "structure_is_by_analogy": true}, {"formula": "Fe3Rh4Zn", "space_group": "R-3m", "share_of_atoms": 0.258, "formation_energy_eV_per_atom": -0.339, "structure_is_by_analogy": true}, {"formula": "FeRh4Ge2", "space_group": "R-3m", "share_of_atoms": 0.057, "formation_energy_eV_per_atom": -0.46, "structure_is_from": "Alexandria"}, {"formula": "Fe5Rh3", "space_group": "Cmmm", "share_of_atoms": 0.032, "formation_energy_eV_per_atom": -0.212, "structure_is_from": "Alexandria"}], "energy_above_that_mixture_meV_per_atom": 2}, "notes_on_the_results": {"notes": ["The formation energy is relative to ferromagnetic bcc Fe, fcc Rh, hcp Zn and diamond Ge."]}, "run_times": {"relaxation_and_ground_state": ["The learned potential PET-OMat, first guess at the structure, which DFT may not use (8 atoms): 9 s on 4 vCPUs (AMD EPYC).", "r²SCAN single point, 10 runs: from 10 s (8 atoms, 96 k-points, spin-polarised) to 29 s (16 atoms, 200 k-points, spin-polarised, light settings) on 4 vCPUs (AMD EPYC), summing to 3.1 min.", "r²SCAN single point, 6 runs (spin-polarised): from 10 s (8 atoms, 1,152 k-points) to 50 s (32 atoms, 288 k-points) on 16 vCPUs (AMD EPYC), summing to 2.0 min.", "r²SCAN relaxation (8 atoms, 360 k-points, spin-polarised, 5 steps): 9 s on 16 vCPUs (AMD EPYC).", "r²SCAN single point (8 atoms, 392 k-points, spin-polarised, light settings): 25 s on 4 vCPUs (AMD EPYC).", "r²SCAN single point (16 atoms, 432 k-points, spin-polarised): 92 s on 16 vCPUs (Intel Xeon).", "r²SCAN single point (32 atoms, 288 k-points, spin-polarised): 3.6 min on 32 vCPUs (AMD EPYC).", "r²SCAN single point with band energies (8 atoms, 1,152 k-points, bands at 207 k-points, spin-polarised): 17 s on 16 vCPUs (AMD EPYC).", "Together these used 3.2 vCPU-hours."]}}